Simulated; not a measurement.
{"formula": "GdCuS2", "space_group": "P2_1/c", "property": "relaxed structure and formation energy", "method": {"name": "r²SCAN", "program": "dft", "known_error": "On compounds other than oxides and halides in our tests, it missed measured formation enthalpies by 0.06 eV per atom and volumes by 1.6% on average. Its competing phases and elements may have used any of our builds. Put on one zero, their energies agreed within 0.13 meV per atom in nine of ten, but about one magnetic run in fifty ended in another state."}, "notes": ["A learned potential took the relaxation's first steps, and DFT finished it. No distortion of lower symmetry was looked for, except any that an order of spins or orbitals brings, so the crystal may be unstable against one.", "The hull is built from a list of measured and predicted phases of these elements, in the same method. Most of those were relaxed by a learned potential and then loosely by DFT, which in a few left the potential's cell as it was.", "In our tests the cohesive energies of 22 transition metals missed by 0.4 eV per atom on average, and a compound carries its elements' errors in proportion.", "A label such as S1 counts that element's sites, in the structure's order.", "The gap in r²SCAN is typically 20 to 30% too narrow, by our tests.", "r²SCAN can choose the wrong magnetic order, or give one to a crystal that really has none."], "caution": "Some of these results are doubtful; see the notes after them.", "values": {"formation_energy_eV_per_atom": -1.59, "energy_above_hull_meV_per_atom": 0, "cohesive_energy_eV_per_atom": 5.05, "band_gap_eV": 1.5, "gap_is_direct": true, "least_direct_gap_eV": 1.5, "density_g_per_cm3": 6.24, "volume_Å3_per_atom": 18.94, "magnetic_order": "antiferromagnetic", "kind_of_order_is_decided_in_this_method": false, "net_moment_μB_per_formula_unit": 0.0, "dimensions_of_bonding": 3, "is_polar": false, "nearest_neighbours_Å": {"Cu–S": 2.3, "Gd–S": 2.78}, "neighbours": {"Gd": "7 S at 2.78 to 3.03 Å and 3 Cu (1 at 3.22, 1 at 3.27 and 1 at 3.31 Å)", "Cu": "4 S at 2.30 to 2.45 Å, 1 Cu at 2.52 Å and 3 Gd (1 at 3.22, 1 at 3.27 and 1 at 3.31 Å) [CuS₄ tetrahedron, angles 102 to 117°]", "S1": "1 Cu at 2.30 Å and 4 Gd (2 at 2.78, 1 at 2.82 and 1 at 2.86 Å)", "S2": "3 Cu (1 at 2.31, 1 at 2.38 and 1 at 2.45 Å) and 3 Gd (1 at 2.82, 1 at 2.83 and 1 at 3.03 Å)"}, "shortest_distances_of_other_pairs_Å": {"Gd–Gd": 3.94}, "lowest_mixture_of_other_formulas": [{"formula": "GdCu3S3", "space_group": "R-3", "share_of_atoms": 0.583, "formation_energy_eV_per_atom": -1.002, "structure_is_from": "the Materials Project"}, {"formula": "Gd2S3", "space_group": "Pnma", "share_of_atoms": 0.417, "formation_energy_eV_per_atom": -2.356, "structure_is_from": "the Materials Project"}], "energy_above_that_mixture_meV_per_atom": -24}, "measured": ["Measured at an unlisted temperature: a = 6.417 Å, b = 7.035 Å, c = 6.730 Å and β = 98.28° (Zeitschrift für Naturforschung B 60, 917, 2005; COD 7222563). The relaxed volume is 0.8% larger. In the measured cell, the relaxed fractional coordinates put every atom within 0.08 Å of its measured place.", "Measured: volume 18.79 Å³/atom (diffraction)."], "structure": {"cell": {"a": 6.417, "b": 7.047, "c": 6.761, "beta": 97.59}, "sites": [["Gd", "4e", 0.1924, 0.0505, 0.3019], ["Cu", "4e", 0.4188, 0.6579, 0.4464], ["S", "4e", 0.0789, 0.7268, 0.4975], ["S", "4e", 0.412, 0.1153, 0.7209]], "relaxed_in": "r²SCAN", "before_relaxation": {"source": "a measured one from the Crystallography Open Database", "space_group": "P2_1/c", "cell": {"a": 6.417, "b": 7.035, "c": 6.73, "beta": 98.28}, "sites": [["Gd", "4e", 0.1938, 0.0504, 0.303], ["Cu", "4e", 0.4099, 0.6556, 0.4384], ["S", "4e", 0.0748, 0.7283, 0.4999], ["S", "4e", 0.4096, 0.1154, 0.7161]]}}, "notes_on_the_results": {"notes": ["Through its 7 S, Gd shares edges with 7 Gd and 4 Cu, and corners with 4 Gd and 5 Cu. Through its 4 S, Cu shares edges with 4 Gd and 1 Cu, and corners with 5 Gd and 4 Cu (Cu–S–Cu 101 to 151°).", "The formation energy is relative to ferromagnetic hcp Gd, fcc Cu and orthorhombic S₈.", "Learned potentials relaxed some other structures of this formula and put them higher, and DFT didn't calculate them, so one may still be lower. The nearest is in space group Pnma, and is estimated to lie about 15 meV per atom higher.", "The relaxed crystal is itself among the listed phases, one from the Materials Project, and the Materials Project or the COD lists a sample in its space group.", "The magnetic order is undecided, since the lowest states are too close to rank with confidence.", "The gap depends on the order: in r²SCAN and on the same k-points, another state, with a net moment of 3.5 μB per formula unit, has a gap that is 0.09 eV narrower.", "The band gap is direct, at Γ."]}, "run_times": {"relaxation_and_ground_state": ["r²SCAN single point, 5 runs (16 atoms, spin-polarised): from 18 s to 26 s (both of those: 36 k-points, light settings) on 4 vCPUs (AMD EPYC), summing to 1.8 min.", "r²SCAN single point, 13 runs (spin-polarised): from 9 s (16 atoms, 36 k-points, light settings) to 48 s (16 atoms, 126 k-points) on 16 vCPUs (AMD EPYC), summing to 3.9 min.", "r²SCAN relaxation (16 atoms, 36 k-points, spin-polarised, 5 steps): 16 s on 16 vCPUs (AMD EPYC).", "r²SCAN single point with band energies, 2 runs (16 atoms, 126 k-points, spin-polarised): 24 s (bands at 7 k-points) and 47 s (bands at 130 k-points) on 16 vCPUs (AMD EPYC).", "Together these used 93 vCPU-minutes."]}}